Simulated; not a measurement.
{"material": "amorphous Hf₀.₈Ti₀.₂O₁.₄₅N₀.₃₆ on Ge", "family": "amorphous insulators on silicon, germanium and other cubic channels", "design": {"channel": "Ge", "host": "Hf", "guest": "Ti", "share": 0.2, "nitrogen": 0.2}, "what": "one cell of amorphous Hf₀.₈Ti₀.₂O₁.₄₅N₀.₃₆", "formula": "Hf28Ti7N12O52", "method": "Quenched from the melt with the learned potential PET-MAD, which also gave the vibrations, and relaxed with its cell in r²SCAN (our DFT code). The gap with vibrations is from one snapshot, so its difference from the gap at rest is noisy. A gap is at Γ. It passes over one filled level for every 20 anions, and up to as many empty ones that are spread over fewer than ten atoms. The optical permittivity is from r²SCAN in VASP.", "check_against_measurements": {"summary": "This method failed its check, against internal photoemission from one group on 12 channels and photoemission from seven groups on silicon. Between channels, a change in the insulator's conduction edge over the channel's valence edge was 0.68 eV off (root mean square), where 0.5 was allowed and predicting no change gives 0.70. A change of insulator was 0.69 eV off for electrons, against 0.64, and 0.87 for holes, against 0.92. Without silica, both were about twice as far off as predicting no change. Against internal photoemission, the conduction edges of insulators other than silica lay 0.5 eV too low on silicon, on average, and 0.5 eV too high on germanium. Barriers for holes were 0.7 eV too high on average, and Al₂O₃'s and HfO₂'s on silicon 0.9 to 2.3 eV too high. Nine of the alloy channels weren't compared, SiGe among them. The channel's gap, which the barrier for electrons subtracts, is unchecked, as are the density, the permittivity and the bonds.", "properties": {}}, "caveats": ["By our own rule, a cell is partly crystallised if its cations' strongest Bragg peak is over half a perfect crystal's. Glassy ones have 0.15 to 0.4 of it, and some lie between.", "The hybrid's gaps of these glasses can miss those of real films by about 2 eV either way. Silica's is 9.9 eV against a measured 8.9 (Afanas'ev and Stesmans, 2000)."], "quench_ps": 13.8, "partly_crystallised": false, "density_g_cm3": 7.996, "optical_permittivity_zz": 4.733, "gap_ev": {"r2scan": 3.288, "hse06": 4.365, "dielectric_dependent_pbe0": 4.781, "dielectric_dependent_pbe0_with_vibrations": 4.583}, "cations": {"Hf": {"anions_around": 6.214, "median_bond_angstrom": 2.121}, "Ti": {"anions_around": 5.0, "median_bond_angstrom": 1.944}}, "largest_force_left_ev_angstrom": 0.054, "structure_from_learned_potential": {"lattice_angstrom": [[10.93, 0.0, 0.0], [0.0, 10.93, 0.0], [0.0, 0.0, 10.93]], "sites_fractional": [["Ti", 0.4516, 0.6958, 0.4442], ["O", 0.718, 0.4547, 0.7062], ["O", 0.9602, 0.2663, 0.0789], ["Hf", 0.9842, 0.3669, 0.429], ["Hf", 0.5736, 0.3612, 0.7653], ["O", 0.24, 0.1096, 0.258], ["Ti", 0.6258, 0.7611, 0.6313], ["Hf", 0.1273, 0.5483, 0.87], ["O", 0.1821, 0.7827, 0.6481], ["O", 0.2087, 0.0253, 0.4785], ["Hf", 0.8314, 0.1109, 0.23], ["N", 0.9641, 0.4273, 0.8916], ["O", 0.5533, 0.8883, 0.7275], ["Hf", 0.8238, 0.5589, 0.8006], ["O", 0.0017, 0.0491, 0.1527], ["O", 0.6576, 0.5891, 0.2249], ["O", 0.9609, 0.9927, 0.5125], ["Ti", 0.5639, 0.8556, 0.9045], ["O", 0.7456, 0.5315, 0.9707], ["O", 0.4202, 0.4235, 0.6805], ["Hf", 0.3373, 0.0536, 0.1128], ["Hf", 0.2296, 0.3541, 0.6738], ["O", 0.3213, 0.2504, 0.5593], ["N", 0.4499, 0.2109, 0.0756], ["O", 0.0916, 0.9838, 0.7065], ["N", 0.2214, 0.5572, 0.7087], ["N", 0.3977, 0.5432, 0.4209], ["O", 0.4809, 0.9721, 0.996], ["Hf", 0.3495, 0.1253, 0.4231], ["O", 0.6444, 0.3954, 0.4181], ["Hf", 0.8159, 0.3569, 0.009], ["O", 0.7515, 0.0958, 0.6181], ["Hf", 0.545, 0.2614, 0.2385], ["O", 0.904, 0.5449, 0.512], ["Hf", 0.0715, 0.6093, 0.5761], ["Hf", 0.5779, 0.0743, 0.6738], ["Hf", 0.8312, 0.979, 0.9333], ["Ti", 0.0753, 0.9067, 0.1133], ["O", 0.9606, 0.2039, 0.3244], ["Hf", 0.7579, 0.5457, 0.3872], ["O", 0.7038, 0.7018, 0.7614], ["N", 0.4876, 0.031, 0.5159], ["Ti", 0.1173, 0.9218, 0.5512], ["Hf", 0.0603, 0.2526, 0.9041], ["Hf", 0.4718, 0.3864, 0.5016], ["Hf", 0.2813, 0.4596, 0.2921], ["O", 0.8734, 0.4344, 0.303], ["O", 0.8788, 0.9242, 0.7669], ["O", 0.5244, 0.7069, 0.0646], ["O", 0.4948, 0.1825, 0.8083], ["O", 0.498, 0.4317, 0.9258], ["N", 0.4046, 0.2989, 0.349], ["N", 0.685, 0.1637, 0.3463], ["N", 0.5869, 0.2596, 0.6015], ["O", 0.8885, 0.2638, 0.553], ["O", 0.2177, 0.3567, 0.8641], ["Hf", 0.3406, 0.3606, 0.0118], ["Hf", 0.0446, 0.8231, 0.8], ["O", 0.6255, 0.647, 0.4992], ["O", 0.0411, 0.7755, 0.4703], ["Hf", 0.9361, 0.1011, 0.6708], ["O", 0.8147, 0.7094, 0.3172], ["N", 0.9836, 0.6524, 0.7505], ["O", 0.0266, 0.8197, 0.2423], ["O", 0.3119, 0.7934, 0.4138], ["O", 0.7019, 0.2787, 0.8903], ["O", 0.4237, 0.7557, 0.8663], ["O", 0.2828, 0.5438, 0.979], ["O", 0.1436, 0.5732, 0.3899], ["O", 0.0956, 0.4217, 0.5722], ["O", 0.9207, 0.1339, 0.864], ["O", 0.1489, 0.3332, 0.3491], ["O", 0.0859, 0.2249, 0.7206], ["O", 0.4428, 0.7171, 0.6177], ["O", 0.2708, 0.6325, 0.1953], ["O", 0.1957, 0.1578, 0.0208], ["O", 0.7123, 0.8432, 0.0131], ["Hf", 0.6786, 0.7723, 0.1928], ["Hf", 0.8702, 0.855, 0.4115], ["O", 0.7481, 0.1127, 0.0648], ["N", 0.7742, 0.939, 0.2734], ["O", 0.4702, 0.0636, 0.2647], ["N", 0.1872, 0.7348, 0.8894], ["Hf", 0.3228, 0.7188, 0.0288], ["O", 0.4361, 0.4454, 0.1606], ["Hf", 0.1044, 0.2217, 0.201], ["Hf", 0.1782, 0.7351, 0.3138], ["Ti", 0.7215, 0.2438, 0.5023], ["Hf", 0.5868, 0.1464, 0.9649], ["N", 0.246, 0.879, 0.116], ["O", 0.7162, 0.8666, 0.5155], ["O", 0.6714, 0.3578, 0.1304], ["O", 0.2032, 0.3717, 0.1343], ["Hf", 0.6008, 0.9834, 0.3788], ["O", 0.6654, 0.0142, 0.8567], ["O", 0.9815, 0.8677, 0.975], ["Ti", 0.3076, 0.7052, 0.7351], ["Hf", 0.5791, 0.5238, 0.0712], ["O", 0.5487, 0.8119, 0.3139]]}, "structure_after_r2scan": {"lattice_angstrom": [[10.63, -0.036, -0.161], [-0.036, 11.178, 0.058], [-0.161, 0.058, 11.072]], "sites_fractional": [["Ti", 0.4559, 0.688, 0.4468], ["O", 0.7134, 0.4623, 0.712], ["O", 0.9613, 0.2704, 0.0696], ["Hf", 0.9865, 0.3673, 0.425], ["Hf", 0.5749, 0.3599, 0.7683], ["O", 0.2259, 0.1076, 0.2513], ["Ti", 0.6264, 0.7653, 0.6337], ["Hf", 0.1344, 0.548, 0.8692], ["O", 0.1863, 0.7797, 0.6513], ["O", 0.207, 0.019, 0.4726], ["Hf", 0.8246, 0.1018, 0.2302], ["N", 0.9638, 0.4332, 0.8887], ["O", 0.5548, 0.894, 0.7252], ["Hf", 0.824, 0.5641, 0.8041], ["O", 0.9742, 0.04, 0.1115], ["O", 0.6596, 0.5882, 0.2238], ["O", 0.9616, 0.9849, 0.5176], ["Ti", 0.5659, 0.8697, 0.9016], ["O", 0.7458, 0.5412, 0.972], ["O", 0.421, 0.4184, 0.6762], ["Hf", 0.3373, 0.0544, 0.1164], ["Hf", 0.233, 0.351, 0.6744], ["O", 0.3171, 0.2496, 0.5548], ["N", 0.4553, 0.2115, 0.0845], ["O", 0.1028, 0.9778, 0.706], ["N", 0.2274, 0.5568, 0.7108], ["N", 0.403, 0.5378, 0.4201], ["O", 0.4756, 0.9809, 0.9904], ["Hf", 0.3425, 0.1274, 0.4185], ["O", 0.6443, 0.3884, 0.4093], ["Hf", 0.8177, 0.3702, 0.0116], ["O", 0.7545, 0.0923, 0.6154], ["Hf", 0.5533, 0.2789, 0.2413], ["O", 0.9044, 0.5361, 0.5114], ["Hf", 0.0727, 0.6055, 0.5779], ["Hf", 0.5778, 0.0776, 0.6751], ["Hf", 0.8422, 0.985, 0.9452], ["Ti", 0.068, 0.9024, 0.1125], ["O", 0.9606, 0.2011, 0.3114], ["Hf", 0.7563, 0.5437, 0.3868], ["O", 0.7092, 0.7088, 0.7624], ["N", 0.4874, 0.0389, 0.5146], ["Ti", 0.1227, 0.9155, 0.5522], ["Hf", 0.0591, 0.2582, 0.9011], ["Hf", 0.4726, 0.3792, 0.5001], ["Hf", 0.2799, 0.4646, 0.2877], ["O", 0.8764, 0.44, 0.2997], ["O", 0.8859, 0.931, 0.7761], ["O", 0.5183, 0.7037, 0.0778], ["O", 0.4925, 0.184, 0.8048], ["O", 0.4971, 0.4258, 0.9276], ["N", 0.4031, 0.2976, 0.3463], ["N", 0.6791, 0.1588, 0.3412], ["N", 0.5966, 0.2623, 0.6052], ["O", 0.893, 0.2587, 0.5421], ["O", 0.2193, 0.3624, 0.863], ["Hf", 0.3402, 0.3571, 0.0158], ["Hf", 0.0457, 0.8187, 0.7985], ["O", 0.6315, 0.6463, 0.5035], ["O", 0.0403, 0.7697, 0.4751], ["Hf", 0.9445, 0.0919, 0.677], ["O", 0.8129, 0.7088, 0.3254], ["N", 0.9846, 0.6528, 0.7448], ["O", 0.0251, 0.8321, 0.2526], ["O", 0.3096, 0.7839, 0.4207], ["O", 0.7035, 0.2828, 0.8986], ["O", 0.4326, 0.7591, 0.8704], ["O", 0.2912, 0.5458, 0.9844], ["O", 0.1394, 0.5695, 0.3886], ["O", 0.1021, 0.4212, 0.5688], ["O", 0.9225, 0.1351, 0.8613], ["O", 0.1494, 0.3361, 0.3426], ["O", 0.0895, 0.222, 0.7215], ["O", 0.4475, 0.7135, 0.6197], ["O", 0.2626, 0.6379, 0.1958], ["O", 0.1991, 0.177, 0.0199], ["O", 0.7074, 0.8501, 0.0158], ["Hf", 0.6728, 0.7701, 0.198], ["Hf", 0.8671, 0.8531, 0.4159], ["O", 0.7405, 0.1106, 0.0682], ["N", 0.7671, 0.9348, 0.2773], ["O", 0.4522, 0.0425, 0.2685], ["N", 0.1923, 0.7304, 0.8864], ["Hf", 0.3227, 0.7212, 0.0325], ["O", 0.439, 0.444, 0.1632], ["Hf", 0.104, 0.2317, 0.1944], ["Hf", 0.1712, 0.7302, 0.3194], ["Ti", 0.7244, 0.23, 0.5014], ["Hf", 0.5827, 0.1468, 0.965], ["N", 0.2421, 0.8844, 0.1054], ["O", 0.7124, 0.8669, 0.5174], ["O", 0.6761, 0.3705, 0.1312], ["O", 0.1993, 0.3813, 0.1321], ["Hf", 0.5916, 0.9795, 0.3792], ["O", 0.6706, 0.0209, 0.8586], ["O", 0.9803, 0.8485, 0.9748], ["Ti", 0.3132, 0.7033, 0.7385], ["Hf", 0.5771, 0.5283, 0.069], ["O", 0.545, 0.8048, 0.3188]]}, "run_times": ["r²SCAN and HSE06 on the channel's crystal in our DFT code (8 atoms): 44 s on 16 vCPUs (Intel Xeon).", "melt, quench and vibrations of the glass with PET-MAD, 6 runs (99 atoms): 696 to 803 s each on 4 vCPUs (Intel Xeon).", "r²SCAN relaxation of the glass in our DFT code, 6 runs (99 atoms): 232 to 465 s each on 16 vCPUs (AMD EPYC, Intel Xeon).", "levels of the glass in our DFT code, once with HSE06 and twice with dielectric-dependent PBE0, 6 runs (99 atoms): 440 to 989 s each on 16 vCPUs (AMD EPYC, Intel Xeon).", "melt and quench of the insulator on the channel with PET-MAD, 10 runs (229 atoms): 404 to 2,013 s each on 16 vCPUs (AMD EPYC, Intel Xeon).", "r²SCAN relaxation of the stack in our DFT code, 10 runs (229 atoms): 400 to 753 s each on 16 vCPUs (AMD EPYC, Intel Xeon)."]}